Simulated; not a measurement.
{"formula": "WFe5", "space_group": "P4/mmm", "property": "magnetocrystalline anisotropy and orbital moments", "method": {"name": "r²SCAN with spin–orbit coupling, in the projected form, by second variation, summed by tetrahedra", "program": "dft", "known_error": "On 20 ferromagnetic metals in our tests, given their measured structures and orders, it had the measured easy direction for 16 and the anisotropy constant within a factor of two for 10, but another order can reverse its sign. r²SCAN has no unique form for spins that can tilt. On 60 random magnets with small cells, in the DFT code but with smearing, older PAW data and coarser k-meshes, the spin–orbit part in its multicollinear form, which we trust less, differed from the projected form's by a median of 21%, and had the other sign for 6. In the projected form, second variation came within 10% of self-consistent runs for 56 of the 58 of those that had both."}, "notes": ["With so heavy an element, second variation can be a third off a self-consistent result.", "The anisotropy is for 0 K, and includes the dipolar energy. We haven't tested the orbital moments against measurements.", "An element's sites are numbered as they come in the structure.", "The remaining notes are on the crystal's structure and ground state.", "r²SCAN puts the magnetic metals Cr, Fe and Co too low in energy beside many of their compounds, so one that has been made can seem unstable, most of all where that element is among its competing phases.", "r²SCAN can give a metal moments that are too large, or that the real one lacks, and can choose the wrong order."], "values": {"anisotropy_constant_MJ_per_m3": -2.73, "anisotropy_energy_meV_per_magnetic_atom": -0.25, "easy_plane_at_right_angles_to": "c", "direction_is_clear_of_the_k_point_error": true, "field_that_turns_it_out_of_the_plane_T": 3.7, "spin_magnetisation_T": 1.84, "orbital_moments_μB": {"spins along c": {"W": 0.04, "Fe1": 0.051, "Fe2": 0.051, "Fe3": 0.072}, "spins along a": {"W": 0.041, "Fe1": 0.054, "Fe2": 0.057, "Fe3": 0.075}}}, "structure": {"cell": {"a": 2.901, "c": 8.732}, "sites": [["W", "1a", 0, 0, 0], ["Fe", "1d", 0.5, 0.5, 0.5], ["Fe", "2g", 0, 0, 0.3377], ["Fe", "2h", 0.5, 0.5, 0.1792]], "relaxed_in": "r²SCAN", "starting_structure": "a calculated one from the Alexandria database"}, "ground_state": {"method": "r²SCAN", "program": "dft", "energy_above_hull_meV_per_atom": 72, "magnetic_order": "ferromagnetic"}, "notes_on_the_results": {"notes": ["Spin–orbit coupling is added to the collinear state by second variation. In r²SCAN the spin moments within atomic spheres are W −0.35, Fe1 2.78, Fe2 2.78, Fe3 2.25 μB. The magnetic atoms are taken to be those of Fe1, Fe2 and Fe3.", "The spins lie in the plane at right angles to c. Along c they cost 0.251 meV per magnetic atom more, so K = −2.73 MJ/m³, to within about 0.15 from the k-points and how they are summed.", "In meV per magnetic atom, the energy along a less that along c is made of −0.216 from spin–orbit coupling in second variation with smearing, −0.006 from removing the smearing and −0.028 from the dipolar fields between the atoms (without a sample's shape). Half the change in each element's spin–orbit energy is W −0.184, Fe +0.022. That splits what two elements cause together equally between them, and would add up to the first part if second order were exact.", "Orbital moments are means over a site's atoms, projected on orthogonalised (Löwdin) atomic orbitals, in second variation, and positive where parallel to the atom's spin.", "As a magnet it has no easy axis, and so no magnetic hardness.", "The dipolar part is summed over the spin density of the run without spin–orbit coupling. It leaves out each atom's field on itself, taking an atom to be all the points that lie nearest to it.", "In its projected form, r²SCAN sees the spin density only along the direction that is being tested, so a tilt of the spins away from that direction has no exchange field.", "The finest k-mesh has 13,122 points. The directions' energies are summed on it by tetrahedra, which have no smearing but converge more slowly with the k-mesh. The density, the spin and orbital moments and the elements' shares have a Gaussian smearing of 0.1 eV. The PAW data and the cutoff, of 561 eV, are the defaults of the DFT code."]}, "run_times": {"this_property": ["r²SCAN single point (6 atoms, 486 k-points, spin-polarised): 13 s on 4 vCPUs (Intel Xeon).", "NumPy and SciPy, dipolar sum over the spin density: 4 s on 4 vCPUs (Intel Xeon).", "r²SCAN single point with force-theorem magnetic anisotropy, continued from the converged state, 2 runs (6 atoms, 486 k-points, spin-polarised): 2.1 min (3,888-point k-mesh for the non-self-consistent bands) and 4.8 min (13,122-point k-mesh for the non-self-consistent bands) on 4 vCPUs (Intel Xeon).", "Together these used 29 vCPU-minutes."]}}